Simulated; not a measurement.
{"formula": "CeRu4P12", "space_group": "Im-3", "property": "the paramagnet's gap, local moments and mass enhancement, from its d electrons' repulsion", "method": {"name": "DFT+DMFT, starting from the crystal as relaxed in r²SCAN", "program": "w2dynamics 1.1.5; Quantum ESPRESSO 7.5; TRIQS 4.0.2", "settings": {"double_counting": "fixed", "bands": "pbesol", "kelvin": 600, "anion_u": true}, "run_in": "PBEsol+DMFT at 600 K with a fixed double counting and no 4f levels on trivalent Ce", "by_quantity": ["band gap, Sommerfeld coefficient: PBEsol+DMFT at 600 K with a fixed double counting and no 4f levels on trivalent Ce, paramagnetic"], "in_general": "Dynamical mean-field theory solves open d shells' density–density repulsion by quantum Monte Carlo, without magnetic order, spin–orbit coupling or correlations between atoms. It starts from DFT, with a fixed U lowering anions' p levels. U is from linear response (±0.5 eV), and J 70% of the atom's. Gaps are mostly within 1 eV of measurement (Fe₂O₃'s is nearly doubled), γ within about threefold. Some Mott insulators stay metallic. This calculation starts from PBEsol's bands. In our tests its gaps on r²SCAN's and PBEsol's bands differed by up to about 0.8 eV, either way. On r²SCAN's its γ was lower in 9 of 10 metals, typically by 15%, and so further below measurement in 8. On r²SCAN's bands over a third of the high-spin oxides of Mn, Fe and Co didn't settle, and so got no values. On PBEsol's, the fluoride MnF₂'s gap is 2 to 4 eV too narrow. Quantum ESPRESSO gives the bands and U. TRIQS gives the orbitals and lattice sums, and w2dynamics the Monte Carlo, which TRIQS repeats. Our own scripts run the loop, fit the self-energy, and derive gaps, masses and γ.", "caveats": ["Peaks that lie over 1 eV away are rough, and may merge.", "A broad band may give none, though it holds many states. A lasting moment is the square root of the spin's correlation over an imaginary time of ħ/2kT.", "Hund's coupling, the double counting and the use of a U on anions were chosen here to suit measured gaps, masses and heat capacities, perhaps including this crystal's."]}, "caution": "Some of these results are doubtful; see the notes after them.", "structure": {"cell": {"a": 8.065}, "sites": [["Ce", "2a", 0, 0, 0], ["Ru", "8c", 0.25, 0.25, 0.25], ["P", "24g", 0, 0.1436, 0.3567]], "relaxed_in": "r²SCAN", "starting_structure": "a calculated one from the Materials Project"}, "values": {"paramagnet's_state_by_DMFT_(insulator_semimetal_bad_metal_damped_metal_or_Fermi_liquid)": "Fermi liquid", "paramagnet's_gap_by_DMFT_in_eV": 0, "magnetic_ions'_share_of_the_states_at_the_poorer_edge_of_the_gap_by_DMFT_taken_as_0_if_there_is_no_gap_or_a_wide_band_sets_it_in_%": 0, "mass_enhancement_by_DMFT": 1.0, "electronic_heat_capacity_coefficient_γ_by_DMFT_per_formula_unit_in_mJ/(mol_K²)": 12.8, "paramagnet's_largest_lasting_local_moment_along_one_axis_by_DMFT_in_μB": 0.0, "largest_instantaneous_local_moment_along_one_axis_by_DMFT_in_μB": 1.38}, "notes_on_the_results": {"notes": ["DFT+DMFT of the paramagnet at 600 K, by w2dynamics and TRIQS on Quantum ESPRESSO's PBEsol bands without spin. The p levels are lowered by a fixed U, from linear response in other compounds: 2 eV on P. The d shells have U from linear response and J at 70% of the free atom's: 4.5 and 0.62 eV for Ru. Ce is taken as trivalent, though the ground state has a Ce with only 0.7 μB, whose 4f shell is emptier or mixes with the bands, and Nd's pseudopotential, which has no 4f levels, stands in for it. The double counting is fixed at the bands' own d counts, which holds the shells near those, in place of the density's feedback.", "The paramagnet has no gap. Within a few kT of the Fermi level it has 0.21 states per eV per atom, against 0.22 in the bands. Its quasiparticles are 1.02 times as heavy as band electrons. Without that mass, but shifted by the self-energy and interpolated onto a finer mesh, their bands would have 0.31 states per eV per atom over about 0.1 eV at the Fermi level, or 5.3 per formula unit. With the mass, that gives a γ of 12.8 mJ/(mol K²) per formula unit, or 0.8 per atom, to which phonons would add. Those shifted bands' states are 19% Ru d, and the mass is the mean over them of each orbital's own, which is 1 − Im Σ/ω at the first Matsubara frequency, with 1 for the rest. With neither the mass nor the shift, the same sum gives 5.3 states per eV per formula unit, and a γ of 12.5. The quasiparticles are long-lived, with no lasting moment of over 1.0 μB, so it is a Fermi liquid. Their scattering rate, as a half-width, is under 0.05 kT.", "These results leave out Ce's 4f electrons, and any moment of theirs. In an insulator their level may lie within the gap, and in a metal they often make the real mass and γ ten times as large, or more. If mixing with those levels is what opens the ground state's gap, a metal here is false.", "Ru's d shell holds 7.65 electrons with its share of the bonds (7.59 in the bands), and that number fluctuates by ±0.97. Electrons in each orbital, with its mass enhancement: eg 1.26 (1.10) × 2; t₂g 1.60 (1.13); t₂g 1.76 (1.12) × 2.", "Ru's moment is 1.38 μB at any instant, as a root mean square along one axis, and 0.02 μB of that lasts rather than being screened. Independent electrons with these occupations would have 1.29 μB at any instant. Its d states peak at about −1.1 and +2.8 eV from the Fermi level. Peaks that lie over 1 eV away are rough, and may merge. A broad band may give none, though it holds many states. A lasting moment is the square root of the spin's correlation over an imaginary time of ħ/2kT. In a Fermi liquid it shrinks on cooling, and under about 0.15 μB it can't be told from zero."], "on_the_method": {"caveats": ["Ce is taken as trivalent, though the ground state has a Ce with only 0.7 μB, whose 4f shell is emptier or mixes with the bands, and Nd's pseudopotential, which has no 4f levels, stands in for it."]}}, "run_times": {"this_calculation": ["Quantum ESPRESSO, DFPT@PBEsol linear-response Hubbard U with its ground state (17 atoms, 1 perturbed atom, coarse k- and q-meshes): 60 s on 16 vCPUs (AMD EPYC)."]}}